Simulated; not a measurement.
{"formula": "LiPSe2", "space_group": "Cc", "property": "relaxed structure and formation energy", "method": {"name": "r²SCAN", "program": "dft", "known_error": "On compounds other than oxides and halides in our tests, it missed measured formation enthalpies by 0.06 eV per atom and volumes by 1.6% on average. Its competing phases and elements may have used any of our builds. Put on one zero, their energies agreed within 0.13 meV per atom in nine of ten, but about one magnetic run in fifty ended in another state."}, "notes": ["A learned potential took the relaxation's first steps, and DFT finished it. No distortion of lower symmetry was looked for, except any that an order of spins or orbitals brings, so the crystal may be unstable against one.", "The hull is built from a list of measured and predicted phases of these elements, in the same method. Most of those were relaxed by a learned potential and then loosely by DFT, which in a few left the potential's cell as it was.", "A label such as Se1 counts that element's sites, in the structure's order.", "The formation energy is relative to bcc Li, black P (measured enthalpies usually start from red P or else from white P, which lies higher) and trigonal Se.", "The gap in r²SCAN is typically 20 to 30% too narrow, by our tests."], "structure": {"cell": {"a": 12.273, "b": 5.597, "c": 5.513, "beta": 112.18}, "sites": [["Li", "4a", 0, 0.2253, 0], ["P", "4a", 0.2099, 0.2935, 0.6586], ["Se", "4a", 0.0152, 0.2671, 0.518], ["Se", "4a", 0.2534, 0.3043, 0.2802]], "relaxed_in": "r²SCAN", "before_relaxation": {"source": "a calculated one, made by putting other elements into a structure from the Materials Project or the Crystallography Open Database and relaxing it with the learned potential PET-OMat", "space_group": "Cc", "cell": {"a": 12.323, "b": 5.576, "c": 5.492, "beta": 111.5}, "sites": [["Li", "4a", 0, 0.2243, 0], ["P", "4a", 0.2085, 0.2892, 0.6564], ["Se", "4a", 0.014, 0.2674, 0.5163], ["Se", "4a", 0.2544, 0.3013, 0.277]]}}, "values": {"formation_energy_eV_per_atom": -0.599, "energy_above_hull_meV_per_atom": 71, "cohesive_energy_eV_per_atom": 3.1, "band_gap_eV": 1.12, "gap_is_direct": false, "least_direct_gap_eV": 1.19, "density_g_per_cm3": 3.71, "volume_Å3_per_atom": 21.92, "magnetic_order": "none", "dimensions_of_bonding": 3, "is_polar": true, "nearest_neighbours_Å": {"P–Se": 2.22, "Li–Se": 2.74}, "neighbours": {"Li": "6 Se at 2.74 to 2.94 Å [LiSe₆ octahedron, angles 78 to 97°]", "P": "3 Se (1 at 2.22, 1 at 2.34 and 1 at 2.35 Å)", "Se1": "1 P at 2.22 Å and 4 Li at 2.74 to 2.85 Å", "Se2": "2 P at 2.34 and 2.35 Å (100° apart) and 2 Li at 2.81 and 2.94 Å"}, "shortest_distances_of_other_pairs_Å": {"Li–Li": 3.74}, "lowest_mixture_of_other_formulas": [{"formula": "Li4P2Se6", "space_group": "P-3m1", "share_of_atoms": 0.75, "formation_energy_eV_per_atom": -0.86, "structure_is_by_analogy": true}, {"formula": "PSe", "space_group": "P2_1/c", "share_of_atoms": 0.25, "formation_energy_eV_per_atom": -0.102, "structure_is_from": "the Materials Project"}], "energy_above_that_mixture_meV_per_atom": 71}, "notes_on_the_results": {"notes": ["Through its 6 Se, Li shares edges with 4 Li and 2 P, and corners with 6 Li (Li–Se–Li 167 to 173°) and 4 P. Through its 3 Se, P shares edges with 2 Li, and corners with 4 Li and 2 P (P–Se–P 100°).", "Learned potentials relaxed some other structures of this formula and put them higher, and DFT didn't calculate them. The nearest is in space group I4_1/amd, and is estimated to lie about 160 meV per atom higher.", "The relaxed crystal is itself among the listed phases, one built by analogy with a form of LiAsSe₂.", "No moments survive from a start with parallel spins.", "The band gap is indirect, from a point near k = (0.37, 0.54, −0.36) to a point near k = (0, 0.51, 0). The least direct gap lies at a point near k = (0, 0.51, 0). Here k is in the reciprocal axes of the conventional cell."]}, "run_times": {"relaxation_and_ground_state": ["r²SCAN single point, 2 runs (8 atoms): 18 s (216 k-points) and 19 s (48 k-points, spin-polarised) on 4 vCPUs (Intel Xeon).", "r²SCAN relaxation (8 atoms, 48 k-points, 7 steps): 26 s on 4 vCPUs (Intel Xeon).", "r²SCAN single point with band energies, 3 runs (8 atoms, 48 k-points): from 9 s (bands at 39 k-points) to 21 s (bands at 117 k-points) on 4 vCPUs (Intel Xeon), summing to 43 s.", "Together these used 7.1 vCPU-minutes."]}}